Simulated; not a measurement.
{"material": "amorphous SiO₂/largely crystalline HfO₂ with an oxide layer of Tc", "family": "dipole layers between amorphous silica and largely crystalline hafnia", "design": {"dopant": "Tc", "codopant": null, "share": 50}, "added_cations_1e14_per_cm2": {"Tc": 7.26}, "method": "Learned potentials made this structure. NEP89 quenched the two films, and PET-MAD relaxed them, and then, with every mass set to 25 u, melted the middle of the stack at 5000 K, held it at 3200 K for 4.5 ps, cooled it to 1400 K in 9 ps and then to 100 K, and relaxed it. r²SCAN at 500 eV (PAW, Γ point, dipole correction) then relaxed it for up to 12 steps, towards 0.12 eV/Å. Atoms tagged 0 stayed where the potentials put them, and those tagged 2 moved as one body. The undoped stacks' and crystalline oxides' values were calculated beforehand in the DFT code, with the same PAW files. A threshold shift is the vacuum step of a blank, which is the same stack with a layer of HfO₂, less this stack's. In trials with Tc alone, no chain of bonds joined the silica to the hafnia in 8 of 11 cells. The shift of such a cell is that of two separate faces with the oxide between them, and not of a bonded gate stack.", "check_against_measurements": "This method missed its check: for six elements, differences between mean shifts were 0.32 V off, where 0.25 was allowed and predicting no change gives 0.44. That supports a large change's direction, and not its size. The other quantities are unchecked. No measured shift was compared for Tc.", "limits": "There is no silicon channel, gate metal or fixed charge, and the layer was put at the interface by hand. The potentials have no explicit long-range electrostatics. PET-MAD's energies favour large dipoles more than r²SCAN's do, so it probably exaggerates differences between layers. The slab's free faces can set its gap. The melt's height is fixed by an assumed volume for each oxide, which the added thickness mostly repeats.", "note": "This is one small glass. Its step scatters from glass to glass by 0.6 to 1.2 V, depending on the layer, so only the mean of many is a prediction. A state's shares are as the DFT code divides it among the atoms, and another division would give other shares.", "zero_of_the_shifts": "The blank only adds HfO₂ to HfO₂, which should shift nothing, yet its vacuum step lies 0.26 ± 0.05 V from that of the stack with no layer, for an unknown cause. So the zero of these shifts is unsure by about that much, and those from the blank were mostly more negative than the measured ones.", "left_out_of_the_mean_because": "the gap was under 0.2 eV", "r2SCAN": {"vacuum_step_hafnia_less_silica_eV": -2.519, "slab_gap_eV": 0.164, "highest_filled_state_shares": {"O": 0.36, "Si": 0.0, "Hf": 0.04, "Tc": 0.6}, "lowest_empty_state_shares": {"O": 0.46, "Si": 0.0, "Hf": 0.03, "Tc": 0.51}, "threshold_shift_V": 0.595, "largest_force_left_eV_per_angstrom": 0.591, "dopants": {"Tc": {"effective_coordination_number": 4.1, "oxygen_bond_angstrom": 1.76, "share_of_its_oxygens_on_Si": 0.0, "share_of_its_oxygens_on_Hf": 0.54}}, "Si_O_Si_bridges": 48, "oxygens_on_one_Si": 0, "O_O_bonds": 1}, "structure_from_the_learned_potentials": {"cell_angstrom": [10.5, 10.5, 32.0], "elements": "O O O O O Si O Si O O O O Si O Si O Si O Si O O O O Si O Si Si Si O Si O O O Si O Si Si O Si Si O O Si O O Si O Si O O O O O O O Si Si O O O O Si O O O O O O Si O O Si O O O O Hf O Hf Hf Hf Hf O O O O O O O Hf O O O O O O Hf O Hf Hf O O O O O O Hf O O O O Hf O Hf O O O Hf O Hf O O O O Hf O O O O O Hf Hf Hf O O Hf Hf O O Hf O Hf Hf Hf O O O O O O O O O O O O O O O Tc Tc Tc Tc O O Tc O O Tc O O O Tc O O O Tc O O O", "tags": "111010001010100110011111111010010001111111010010001100111010000001000010112111222221212221211121221211112122112121212222221122122212111112112112111111111111111111111111111111111111", "positions_angstrom": [[3.914, 1.982, 9.931], [2.585, 7.857, 9.807], [5.679, 5.655, 11.297], [7.817, 4.798, 7.788], [0.033, 3.995, 11.912], [1.522, 1.25, 6.038], [5.402, 3.393, 7.532], [4.64, 0.647, 6.169], [6.41, 9.957, 12.716], [2.52, 8.545, 5.218], [3.991, 4.753, 9.547], [1.077, 5.396, 6.518], [4.339, 0.581, 9.215], [9.558, 6.74, 7.75], [8.636, 4.002, 6.632], [9.47, 0.904, 8.962], [2.866, 7.829, 11.427], [3.071, 0.876, 5.924], [10.462, 2.067, 8.391], [4.087, 8.786, 11.903], [1.558, 8.346, 12.267], [7.537, 6.613, 9.613], [9.228, 5.187, 14.554], [9.703, 5.252, 11.314], [10.011, 1.342, 11.47], [10.498, 8.337, 11.803], [5.019, 10.123, 11.862], [1.106, 8.886, 5.935], [8.165, 5.268, 11.839], [4.436, 5.568, 5.537], [0.708, 10.421, 5.475], [0.65, 2.81, 9.643], [4.964, 9.688, 5.535], [10.241, 6.297, 6.33], [1.336, 2.779, 5.432], [7.729, 9.208, 12.09], [4.196, 5.095, 11.12], [8.049, 10.143, 10.798], [3.561, 2.208, 11.523], [9.516, 0.185, 10.416], [3.189, 6.244, 11.679], [9.631, 5.04, 9.707], [2.011, 4.146, 6.064], [10.464, 9.348, 10.501], [1.316, 8.785, 7.562], [4.153, 4.334, 8.016], [1.973, 2.169, 11.827], [5.995, 3.208, 6.007], [0.04, 7.7, 5.552], [4.352, 5.691, 7.157], [10.264, 6.752, 11.54], [9.243, 8.918, 12.733], [7.597, 3.036, 5.902], [9.241, 5.176, 5.663], [2.96, 10.257, 9.038], [0.536, 2.588, 11.244], [7.112, 6.309, 11.164], [9.753, 3.099, 7.373], [7.126, 7.738, 11.864], [5.626, 4.54, 5.142], [3.855, 8.33, 7.457], [4.02, 8.399, 5.827], [4.667, 7.1, 5.091], [5.421, 1.825, 5.403], [1.115, 1.322, 7.583], [5.325, 10.331, 10.261], [2.792, 3.655, 7.418], [5.012, 0.698, 7.753], [2.661, 8.774, 8.479], [3.067, 4.83, 5.023], [4.056, 3.697, 11.926], [8.626, 5.834, 8.718], [3.551, 10.193, 18.002], [9.222, 5.529, 23.343], [2.241, 1.983, 26.976], [10.309, 4.98, 21.142], [4.02, 9.244, 22.857], [2.306, 8.255, 23.026], [7.491, 8.381, 26.549], [2.239, 5.794, 25.454], [0.49, 8.382, 26.552], [0.491, 3.13, 26.551], [7.491, 6.908, 25.161], [9.215, 0.234, 23.289], [0.49, 9.632, 24.967], [2.166, 9.109, 19.788], [0.491, 1.659, 25.162], [5.742, 7.236, 26.975], [0.491, 4.382, 24.969], [7.662, 4.228, 22.904], [9.238, 9.675, 26.922], [7.612, 0.1, 21.215], [2.154, 5.535, 23.35], [5.268, 1.792, 19.325], [9.24, 1.983, 26.975], [9.26, 2.995, 23.138], [3.991, 8.38, 26.552], [7.49, 1.658, 25.161], [0.544, 4.064, 22.838], [5.74, 5.794, 25.453], [7.433, 5.591, 21.428], [2.277, 4.358, 21.032], [4.449, 2.655, 21.953], [5.71, 9.627, 19.414], [2.24, 7.234, 26.977], [7.148, 4.958, 16.393], [5.74, 0.545, 25.451], [9.24, 7.234, 26.977], [5.829, 0.16, 23.183], [2.336, 3.038, 23.324], [3.988, 4.38, 24.97], [5.784, 1.189, 21.233], [7.49, 9.631, 24.965], [9.225, 6.717, 21.35], [3.988, 9.63, 24.968], [2.166, 0.285, 23.272], [2.238, 9.676, 26.925], [2.24, 0.545, 25.452], [0.491, 6.908, 25.162], [9.24, 0.546, 25.45], [5.74, 1.985, 26.976], [5.74, 4.426, 26.927], [2.995, 6.578, 19.619], [10.078, 2.983, 17.92], [7.49, 3.13, 26.552], [3.991, 1.658, 25.162], [7.495, 4.794, 19.018], [3.99, 6.907, 25.165], [7.488, 4.381, 24.968], [2.237, 4.425, 26.928], [9.174, 1.512, 21.686], [9.241, 5.795, 25.452], [7.541, 9.352, 22.844], [5.738, 5.345, 23.304], [0.192, 10.125, 21.153], [7.438, 8.537, 19.142], [3.768, 4.457, 22.822], [9.24, 4.424, 26.925], [9.366, 8.185, 22.787], [0.641, 9.191, 22.959], [5.741, 9.676, 26.925], [2.561, 1.695, 21.873], [4.126, 8.458, 19.227], [3.99, 3.13, 26.553], [7.596, 2.338, 17.731], [4.884, 6.265, 14.953], [5.882, 6.957, 19.558], [0.843, 7.182, 21.0], [5.801, 7.959, 23.195], [4.968, 4.964, 17.897], [4.188, 7.628, 17.386], [4.64, 5.475, 21.171], [2.223, 6.734, 15.484], [4.255, 0.985, 12.344], [7.282, 2.597, 21.659], [3.592, 2.299, 17.166], [2.034, 1.304, 19.707], [7.963, 2.789, 14.828], [7.1, 7.333, 17.505], [5.809, 6.707, 21.686], [6.439, 5.73, 18.117], [1.558, 5.774, 20.161], [8.892, 1.275, 17.856], [9.498, 1.079, 16.311], [0.819, 5.39, 18.721], [1.019, 10.414, 19.536], [0.451, 10.127, 17.986], [8.15, 10.166, 18.153], [3.785, 7.353, 15.631], [0.592, 2.257, 21.7], [3.881, 8.82, 14.808], [4.417, 8.04, 21.254], [4.566, 1.113, 17.819], [9.87, 3.833, 16.865], [9.725, 1.264, 19.562], [7.258, 8.037, 21.259], [8.519, 4.138, 15.643], [9.118, 7.608, 19.606], [5.738, 0.768, 16.678], [3.941, 0.164, 21.38]]}, "structure_after_r2SCAN": {"cell_angstrom": [10.5, 10.5, 32.0], "elements": "O O O O O Si O Si O O O O Si O Si O Si O Si O O O O Si O Si Si Si O Si O O O Si O Si Si O Si Si O O Si O O Si O Si O O O O O O O Si Si O O O O Si O O O O O O Si O O Si O O O O Hf O Hf Hf Hf Hf O O O O O O O Hf O O O O O O Hf O Hf Hf O O O O O O Hf O O O O Hf O Hf O O O Hf O Hf O O O O Hf O O O O O Hf Hf Hf O O Hf Hf O O Hf O Hf Hf Hf O O O O O O O O O O O O O O O Tc Tc Tc Tc O O Tc O O Tc O O O Tc O O O Tc O O O", "tags": "111010001010100110011111111010010001111111010010001100111010000001000010112111222221212221211121221211112122112121212222221122122212111112112112111111111111111111111111111111111111", "positions_angstrom": [[3.919, 1.983, 9.929], [2.603, 7.867, 9.82], [5.74, 5.581, 11.314], [7.817, 4.798, 7.788], [0.078, 4.024, 11.894], [1.522, 1.25, 6.038], [5.402, 3.393, 7.532], [4.64, 0.647, 6.169], [6.435, 9.979, 12.713], [2.52, 8.545, 5.218], [4.007, 4.759, 9.55], [1.077, 5.396, 6.518], [4.339, 0.579, 9.211], [9.558, 6.74, 7.75], [8.636, 4.002, 6.632], [9.463, 0.919, 8.969], [2.893, 7.838, 11.434], [3.071, 0.876, 5.924], [10.462, 2.067, 8.391], [4.1, 8.8, 11.95], [1.579, 8.343, 12.276], [7.56, 6.61, 9.637], [10.43, 5.612, 14.322], [9.749, 5.279, 11.286], [10.003, 1.375, 11.479], [10.532, 8.351, 11.77], [5.036, 10.137, 11.867], [1.106, 8.886, 5.935], [8.246, 5.353, 11.908], [4.436, 5.568, 5.537], [0.708, 10.421, 5.475], [0.662, 2.81, 9.638], [4.964, 9.688, 5.535], [10.241, 6.297, 6.33], [1.336, 2.779, 5.432], [7.736, 9.2, 12.078], [4.232, 5.092, 11.118], [8.07, 10.138, 10.796], [3.567, 2.211, 11.514], [9.526, 0.212, 10.422], [3.255, 6.264, 11.684], [9.605, 5.004, 9.701], [2.011, 4.146, 6.064], [10.506, 9.401, 10.508], [1.316, 8.785, 7.562], [4.153, 4.334, 8.016], [1.98, 2.162, 11.821], [5.995, 3.208, 6.007], [0.04, 7.7, 5.552], [4.352, 5.691, 7.157], [10.332, 6.781, 11.416], [9.251, 8.87, 12.707], [7.597, 3.036, 5.902], [9.241, 5.176, 5.663], [2.96, 10.258, 9.042], [0.549, 2.6, 11.235], [7.139, 6.31, 11.185], [9.753, 3.099, 7.373], [7.082, 7.757, 11.844], [5.626, 4.54, 5.142], [3.855, 8.33, 7.457], [4.02, 8.399, 5.827], [4.667, 7.1, 5.091], [5.421, 1.825, 5.403], [1.115, 1.322, 7.583], [5.322, 10.325, 10.264], [2.792, 3.655, 7.418], [5.012, 0.698, 7.753], [2.661, 8.774, 8.479], [3.067, 4.83, 5.023], [4.051, 3.701, 11.929], [8.626, 5.834, 8.718], [4.123, 10.75, 17.862], [9.686, 5.653, 23.078], [2.703, 2.082, 26.709], [10.871, 5.243, 20.891], [4.507, 9.351, 22.622], [2.796, 8.396, 22.83], [7.952, 8.479, 26.282], [2.701, 5.893, 25.187], [0.952, 8.48, 26.284], [0.952, 3.229, 26.284], [7.953, 7.006, 24.894], [9.664, 0.383, 23.042], [0.952, 9.731, 24.7], [2.448, 9.425, 19.285], [0.953, 1.758, 24.894], [6.203, 7.334, 26.708], [0.953, 4.481, 24.701], [8.08, 4.364, 22.607], [9.7, 9.773, 26.655], [8.188, 0.148, 20.877], [2.659, 5.655, 23.068], [5.852, 2.203, 19.025], [9.701, 2.082, 26.708], [9.71, 3.151, 22.848], [4.453, 8.479, 26.285], [7.951, 1.756, 24.894], [0.977, 4.251, 22.569], [6.201, 5.893, 25.186], [7.971, 5.722, 21.148], [2.88, 4.705, 20.65], [4.835, 2.702, 21.614], [6.173, 10.055, 19.463], [2.702, 7.332, 26.71], [8.361, 5.751, 16.166], [6.201, 0.644, 25.184], [9.702, 7.332, 26.709], [6.282, 0.289, 22.845], [2.786, 3.185, 22.998], [4.45, 4.479, 24.703], [6.22, 1.258, 20.884], [7.952, 9.73, 24.698], [9.687, 6.915, 21.098], [4.45, 9.729, 24.701], [2.608, 0.423, 23.031], [2.7, 9.774, 26.658], [2.701, 0.644, 25.185], [0.952, 7.007, 24.895], [9.702, 0.644, 25.183], [6.202, 2.083, 26.709], [6.201, 4.525, 26.66], [3.427, 6.984, 19.248], [10.766, 3.093, 17.586], [7.952, 3.228, 26.284], [4.452, 1.757, 24.895], [8.166, 5.396, 18.71], [4.452, 7.006, 24.898], [7.95, 4.48, 24.701], [2.699, 4.524, 26.661], [9.649, 1.656, 21.442], [9.702, 5.893, 25.185], [8.0, 9.462, 22.61], [6.165, 5.395, 23.05], [0.718, 10.436, 20.918], [7.995, 9.084, 19.148], [4.246, 4.551, 22.52], [9.701, 4.522, 26.658], [9.839, 8.338, 22.563], [1.133, 9.326, 22.662], [6.202, 9.774, 26.657], [2.954, 1.786, 21.594], [4.511, 8.97, 19.104], [4.452, 3.228, 26.285], [8.145, 2.874, 17.438], [5.639, 7.446, 14.658], [6.338, 7.363, 19.255], [1.345, 7.468, 20.818], [6.27, 8.126, 22.926], [5.862, 5.574, 17.102], [4.771, 8.274, 17.236], [5.351, 5.433, 20.786], [2.936, 7.372, 15.208], [4.273, 1.001, 12.343], [7.717, 2.648, 21.422], [4.129, 2.865, 16.885], [2.451, 1.579, 19.402], [8.636, 3.545, 14.508], [7.751, 8.004, 17.316], [6.218, 6.841, 21.276], [7.146, 6.391, 17.816], [2.075, 6.106, 19.885], [9.323, 1.676, 17.464], [9.727, 1.416, 15.867], [1.231, 5.724, 18.501], [1.336, 10.781, 19.164], [0.831, 10.632, 17.561], [8.487, 10.674, 17.935], [4.372, 8.223, 15.454], [1.041, 2.508, 21.39], [4.213, 9.794, 14.876], [4.822, 8.152, 20.996], [5.096, 1.655, 17.512], [10.769, 3.968, 16.519], [10.173, 1.503, 19.288], [7.756, 8.148, 21.063], [9.497, 4.696, 15.372], [9.656, 8.095, 19.47], [6.248, 1.256, 16.368], [4.294, 0.204, 21.033]]}, "run_times": ["melt and quench of 2 cells with the learned potential PET-MAD, 64 runs (180 atoms): 2,883 to 8,793 s each on 4 vCPUs (AMD EPYC, Intel Xeon).", "r²SCAN relaxation, 114 runs (180 atoms): 167 to 1,161 s each on 16 vCPUs (AMD EPYC, Intel Xeon).", "HSE06 single point, 4 runs (180 atoms): 916 to 1,909 s each on 16 vCPUs (AMD EPYC, Intel Xeon).", "r²SCAN relaxation (180 atoms): 895 s on 16 vCPUs (AMD EPYC)."]}